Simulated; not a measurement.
{"material": "amorphous SiO₂/largely crystalline HfO₂ with an oxide layer of 75% Ac and 25% Ce", "family": "dipole layers between amorphous silica and largely crystalline hafnia", "design": {"dopant": "Ac", "codopant": "Ce", "share": 25}, "added_cations_1e14_per_cm2": {"Ac": 5.44, "Ce": 1.81}, "method": "Learned potentials made this structure. NEP89 quenched the two films, and PET-MAD relaxed them, and then, with every mass set to 25 u, melted the middle of the stack at 5000 K, held it at 3200 K for 4.5 ps, cooled it to 1400 K in 9 ps and then to 100 K, and relaxed it. r²SCAN at 500 eV (PAW, Γ point, dipole correction) then relaxed it for up to 12 steps, towards 0.12 eV/Å. Atoms tagged 0 stayed where the potentials put them, and those tagged 2 moved as one body. The undoped stacks' and crystalline oxides' values were calculated beforehand in the DFT code, with the same PAW files. A threshold shift is the vacuum step of a blank, which is the same stack with a layer of HfO₂, less this stack's.", "check_against_measurements": "This method missed its check: for six elements, differences between mean shifts were 0.32 V off, where 0.25 was allowed and predicting no change gives 0.44. That supports a large change's direction, and not its size. The other quantities are unchecked. No measured shift was compared for Ac. No measured shift was compared for Ce.", "limits": "There is no silicon channel, gate metal or fixed charge, and the layer was put at the interface by hand. The potentials have no explicit long-range electrostatics. PET-MAD's energies favour large dipoles more than r²SCAN's do, so it probably exaggerates differences between layers. The slab's free faces can set its gap. The melt's height is fixed by an assumed volume for each oxide, which the added thickness mostly repeats.", "note": "This is one small glass. Its step scatters from glass to glass by 0.6 to 1.2 V, depending on the layer, so only the mean of many is a prediction. A state's shares are as the DFT code divides it among the atoms, and another division would give other shares.", "zero_of_the_shifts": "The blank only adds HfO₂ to HfO₂, which should shift nothing, yet its vacuum step lies 0.26 ± 0.05 V from that of the stack with no layer, for an unknown cause. So the zero of these shifts is unsure by about that much, and those from the blank were mostly more negative than the measured ones.", "threshold_shift_of_all_cells_V": {"mean": -0.518, "standard_error": 0.067, "cells": 126, "mean_from_the_stack_with_no_layer": -0.249}, "r2SCAN": {"vacuum_step_hafnia_less_silica_eV": -1.02, "slab_gap_eV": 2.018, "highest_filled_state_shares": {"O": 0.94, "Si": 0.02, "Hf": 0.0, "Ac": 0.02, "Ce": 0.01}, "lowest_empty_state_shares": {"O": 0.03, "Si": 0.0, "Hf": 0.0, "Ac": 0.0, "Ce": 0.97}, "threshold_shift_V": -1.366, "largest_force_left_eV_per_angstrom": 0.066, "dopants": {"Ac": {"effective_coordination_number": 5.57, "oxygen_bond_angstrom": 2.527, "share_of_its_oxygens_on_Si": 0.56, "share_of_its_oxygens_on_Hf": 0.41}, "Ce": {"effective_coordination_number": 4.23, "oxygen_bond_angstrom": 2.159, "share_of_its_oxygens_on_Si": 0.44, "share_of_its_oxygens_on_Hf": 0.22}}, "Si_O_Si_bridges": 41, "oxygens_on_one_Si": 14, "O_O_bonds": 0}, "structure_from_the_learned_potentials": {"cell_angstrom": [10.5, 10.5, 30.0], "elements": "O Si Si Si O O O Si O O O Si Si O Si O Si Si Si O Si O O Si O O O Si Si O O O O O Si O O Si O O Si O O O O Si O O Si O O O O Si O Si O O O Si Si O O Si O O O O O O O O Hf O O Hf O O O O Hf O O Hf Hf O Hf O O O Hf O Hf O O O O O Hf O Hf O O O Hf O O Hf O O Hf Hf O O Hf O O O O Hf Hf O O O O Hf O Hf O O Hf O O O Hf O O O Hf O Hf O O Hf Ac O O O Ac O Ce O O O Ac O Ac Ce O Ac O O Ac O O", "tags": "111000111110010001101110010110011100010110000011001010110000011100100001212122111212211222111112212121112212111121222211221111222212112222221121111111111111111111111", "positions_angstrom": [[0.536, 1.578, 17.109], [6.46, 5.731, 11.846], [6.489, 7.262, 9.313], [1.159, 3.825, 6.138], [6.919, 7.622, 6.154], [6.469, 1.469, 6.375], [10.36, 4.091, 10.079], [9.766, 2.685, 10.828], [3.815, 1.052, 14.567], [7.649, 0.152, 11.087], [2.449, 7.738, 10.264], [8.874, 3.632, 6.463], [10.361, 4.846, 8.639], [4.018, 2.596, 12.454], [3.841, 4.795, 5.942], [1.033, 4.197, 7.725], [7.846, 0.888, 7.053], [7.316, 1.345, 10.094], [4.98, 3.076, 11.231], [4.77, 3.497, 5.543], [8.594, 5.914, 14.228], [10.224, 1.17, 10.335], [1.274, 9.358, 17.169], [8.081, 8.376, 7.038], [1.217, 0.791, 8.375], [10.163, 5.837, 13.742], [1.856, 8.238, 7.556], [3.775, 2.614, 14.099], [0.575, 0.015, 9.6], [8.982, 2.022, 6.757], [10.392, 9.069, 9.007], [7.648, 5.872, 12.905], [5.67, 8.347, 10.181], [8.993, 8.394, 11.608], [2.26, 1.358, 7.272], [3.602, 4.779, 7.541], [3.718, 9.927, 8.765], [8.089, 9.576, 12.201], [2.317, 4.683, 5.35], [8.206, 2.68, 10.37], [0.349, 0.071, 16.495], [7.567, 8.204, 8.597], [1.594, 2.268, 6.123], [10.159, 4.002, 5.512], [4.715, 6.122, 5.62], [6.066, 3.047, 6.426], [5.259, 6.802, 12.215], [5.794, 1.86, 10.488], [0.318, 7.854, 8.031], [0.245, 6.421, 8.805], [1.787, 10.166, 10.667], [8.157, 9.908, 6.496], [1.916, 1.983, 20.95], [4.162, 3.597, 8.483], [10.086, 2.849, 12.365], [5.376, 8.371, 11.767], [7.372, 3.883, 5.902], [3.384, 2.216, 8.084], [7.768, 0.681, 8.638], [3.17, 9.232, 7.389], [5.41, 7.195, 6.63], [4.084, 3.812, 10.074], [7.025, 6.136, 10.354], [3.08, 9.191, 10.217], [5.585, 6.609, 8.145], [2.811, 0.039, 6.496], [4.016, 9.317, 11.658], [9.612, 7.793, 6.91], [8.996, 4.578, 7.786], [4.389, 8.449, 6.698], [5.712, 3.369, 7.998], [6.537, 9.018, 12.694], [4.288, 0.169, 24.222], [2.058, 7.231, 18.965], [5.761, 0.17, 22.837], [3.368, 0.18, 20.573], [2.996, 8.927, 24.594], [8.281, 7.169, 22.643], [5.595, 1.846, 17.187], [6.997, 7.152, 19.034], [0.646, 1.934, 19.234], [8.284, 3.67, 22.644], [9.707, 8.837, 20.735], [4.289, 3.67, 24.225], [6.873, 5.423, 23.128], [4.444, 8.683, 20.309], [0.655, 5.454, 19.079], [5.756, 7.171, 22.835], [0.19, 1.92, 24.645], [0.189, 8.921, 24.647], [5.91, 1.915, 19.321], [9.679, 5.482, 20.612], [8.612, 3.686, 20.487], [7.191, 1.958, 20.958], [1.891, 5.37, 20.901], [3.035, 0.171, 22.636], [5.436, 8.919, 24.65], [7.198, 8.95, 20.963], [9.541, 3.67, 24.225], [5.681, 9.084, 17.16], [1.622, 5.424, 23.123], [4.45, 1.927, 20.847], [9.708, 1.953, 20.733], [9.999, 7.236, 18.774], [1.626, 1.922, 23.121], [0.505, 7.173, 22.832], [2.16, 0.294, 19.027], [6.876, 1.92, 23.13], [7.324, 0.207, 18.998], [5.547, 5.21, 17.159], [6.098, 9.059, 19.124], [8.526, 7.17, 20.479], [5.761, 3.671, 22.838], [7.172, 5.332, 20.931], [1.625, 8.922, 23.12], [0.51, 0.172, 22.831], [0.187, 5.422, 24.647], [5.434, 5.421, 24.651], [8.395, 4.566, 15.12], [3.29, 3.643, 20.527], [9.538, 7.171, 24.224], [8.287, 0.164, 22.644], [4.424, 5.636, 20.288], [3.243, 8.96, 14.981], [4.691, 3.572, 19.025], [8.635, 0.158, 20.55], [3.033, 3.672, 22.64], [9.543, 0.168, 24.224], [8.247, 5.423, 24.598], [8.25, 1.922, 24.599], [0.702, 8.918, 19.279], [2.993, 5.426, 24.594], [1.921, 8.965, 20.973], [7.278, 3.616, 18.84], [6.874, 8.921, 23.128], [3.029, 7.18, 22.638], [0.508, 3.673, 22.832], [2.997, 1.923, 24.593], [4.286, 7.172, 24.223], [5.437, 1.92, 24.65], [3.174, 7.161, 20.586], [2.079, 3.633, 18.877], [8.247, 8.92, 24.6], [6.034, 5.276, 19.104], [3.283, 4.346, 16.803], [9.46, 9.756, 16.423], [8.048, 1.839, 15.538], [1.133, 8.224, 13.427], [0.326, 7.021, 11.623], [10.044, 3.688, 18.912], [6.778, 3.339, 16.197], [2.361, 3.258, 14.643], [4.909, 3.476, 14.889], [8.462, 7.287, 15.084], [0.335, 7.436, 15.718], [1.155, 5.519, 17.018], [7.41, 9.834, 15.437], [2.388, 9.927, 13.521], [4.785, 0.222, 19.092], [10.265, 2.762, 14.667], [5.955, 4.209, 11.852], [0.876, 0.339, 14.959], [3.721, 10.43, 16.858], [10.106, 0.138, 19.085], [8.668, 10.25, 13.515]]}, "structure_after_r2SCAN": {"cell_angstrom": [10.5, 10.5, 30.0], "elements": "O Si Si Si O O O Si O O O Si Si O Si O Si Si Si O Si O O Si O O O Si Si O O O O O Si O O Si O O Si O O O O Si O O Si O O O O Si O Si O O O Si Si O O Si O O O O O O O O Hf O O Hf O O O O Hf O O Hf Hf O Hf O O O Hf O Hf O O O O O Hf O Hf O O O Hf O O Hf O O Hf Hf O O Hf O O O O Hf Hf O O O O Hf O Hf O O Hf O O O Hf O O O Hf O Hf O O Hf Ac O O O Ac O Ce O O O Ac O Ac Ce O Ac O O Ac O O", "tags": "111000111110010001101110010110011100010110000011001010110000011100100001212122111212211222111112212121112212111121222211221111222212112222221121111111111111111111111", "positions_angstrom": [[0.661, 1.787, 17.004], [6.512, 5.752, 11.85], [6.491, 7.262, 9.315], [1.159, 3.825, 6.138], [6.919, 7.622, 6.154], [6.469, 1.469, 6.375], [10.369, 4.082, 10.062], [9.802, 2.679, 10.845], [3.93, 1.087, 14.448], [7.608, 0.122, 11.052], [2.507, 7.719, 10.209], [8.874, 3.632, 6.463], [10.361, 4.846, 8.639], [4.051, 2.625, 12.378], [3.841, 4.795, 5.942], [1.033, 4.197, 7.725], [7.846, 0.888, 7.053], [7.333, 1.344, 10.096], [5.033, 3.116, 11.191], [4.77, 3.497, 5.543], [8.696, 6.082, 14.192], [10.24, 1.158, 10.343], [1.407, 9.587, 17.088], [8.081, 8.376, 7.038], [1.217, 0.791, 8.375], [10.26, 5.907, 13.697], [1.856, 8.238, 7.556], [3.916, 2.662, 14.024], [0.58, 0.012, 9.601], [8.982, 2.022, 6.757], [10.392, 9.069, 9.007], [7.709, 5.899, 12.899], [5.658, 8.336, 10.176], [8.922, 8.338, 11.519], [2.26, 1.358, 7.272], [3.602, 4.779, 7.541], [3.718, 9.927, 8.765], [8.091, 9.545, 12.153], [2.317, 4.683, 5.35], [8.238, 2.661, 10.406], [0.45, 0.276, 16.413], [7.567, 8.204, 8.597], [1.594, 2.268, 6.123], [10.159, 4.002, 5.512], [4.715, 6.122, 5.62], [6.066, 3.047, 6.426], [5.285, 6.798, 12.216], [5.816, 1.895, 10.44], [0.318, 7.854, 8.031], [0.245, 6.421, 8.805], [1.807, 10.148, 10.644], [8.157, 9.908, 6.496], [2.137, 2.181, 20.807], [4.162, 3.597, 8.483], [10.208, 2.874, 12.351], [5.384, 8.372, 11.767], [7.372, 3.883, 5.902], [3.384, 2.216, 8.084], [7.768, 0.681, 8.638], [3.17, 9.232, 7.389], [5.41, 7.195, 6.63], [4.107, 3.857, 10.061], [7.041, 6.135, 10.34], [3.107, 9.177, 10.206], [5.585, 6.609, 8.145], [2.811, 0.039, 6.496], [4.022, 9.317, 11.649], [9.612, 7.793, 6.91], [8.996, 4.578, 7.786], [4.389, 8.449, 6.698], [5.712, 3.369, 7.998], [6.535, 9.031, 12.684], [4.53, 0.358, 24.059], [2.244, 7.408, 18.795], [6.002, 0.359, 22.674], [3.571, 0.374, 20.408], [3.238, 9.115, 24.431], [8.522, 7.357, 22.479], [5.784, 1.939, 17.043], [7.21, 7.32, 18.89], [0.85, 2.132, 19.102], [8.526, 3.858, 22.481], [9.904, 9.011, 20.59], [4.53, 3.858, 24.061], [7.114, 5.611, 22.965], [4.645, 8.847, 20.174], [0.849, 5.631, 18.91], [5.997, 7.359, 22.672], [0.431, 2.108, 24.482], [0.431, 9.109, 24.484], [6.112, 2.072, 19.152], [9.887, 5.668, 20.462], [8.819, 3.867, 20.322], [7.404, 2.128, 20.796], [2.108, 5.56, 20.754], [3.277, 0.359, 22.473], [5.678, 9.107, 24.487], [7.406, 9.136, 20.818], [9.782, 3.858, 24.062], [5.785, 9.15, 17.065], [1.864, 5.612, 22.96], [4.664, 2.12, 20.678], [9.917, 2.144, 20.596], [10.185, 7.416, 18.617], [1.867, 2.11, 22.958], [0.746, 7.361, 22.669], [2.386, 0.547, 18.862], [7.117, 2.108, 22.967], [7.53, 0.359, 18.825], [5.808, 5.375, 16.983], [6.286, 9.217, 18.986], [8.735, 7.347, 20.309], [6.002, 3.859, 22.674], [7.378, 5.498, 20.773], [1.866, 9.111, 22.957], [0.751, 0.36, 22.668], [0.429, 5.61, 24.484], [5.676, 5.61, 24.487], [8.521, 4.786, 15.165], [3.511, 3.839, 20.352], [9.78, 7.359, 24.061], [8.528, 0.352, 22.481], [4.622, 5.837, 20.074], [3.087, 8.988, 14.927], [4.915, 3.756, 18.853], [8.83, 0.344, 20.384], [3.275, 3.861, 22.477], [9.785, 0.356, 24.06], [8.488, 5.611, 24.435], [8.491, 2.111, 24.436], [0.876, 9.082, 19.134], [3.235, 5.614, 24.431], [2.126, 9.158, 20.808], [7.489, 3.779, 18.677], [7.116, 9.109, 22.964], [3.27, 7.368, 22.475], [0.75, 3.861, 22.669], [3.238, 2.111, 24.43], [4.527, 7.36, 24.06], [5.679, 2.108, 24.487], [3.369, 7.342, 20.416], [2.287, 3.829, 18.724], [8.488, 9.108, 24.437], [6.259, 5.449, 18.93], [3.502, 4.559, 16.642], [9.595, 9.913, 16.385], [8.273, 2.04, 15.438], [1.12, 8.422, 13.239], [0.353, 7.043, 11.528], [10.24, 3.876, 18.775], [6.96, 3.481, 16.076], [2.545, 3.359, 14.587], [5.088, 3.521, 14.746], [8.586, 7.491, 14.958], [0.503, 7.67, 15.62], [1.287, 5.645, 16.861], [7.535, 10.024, 15.382], [2.366, 10.067, 13.426], [4.997, 0.379, 18.965], [10.461, 3.113, 14.672], [6.018, 4.225, 11.829], [0.963, 0.532, 14.87], [3.845, 10.541, 16.738], [10.323, 0.328, 18.979], [8.732, 10.261, 13.404]]}, "run_times": ["melt and quench of 2 cells with the learned potential PET-MAD, 64 runs (165 atoms): 2,107 to 7,137 s each on 4 vCPUs (AMD EPYC, Intel Xeon).", "r²SCAN relaxation, 128 runs (165 atoms): 450 to 18,720 s each on 16 vCPUs (AMD EPYC, Intel Xeon).", "HSE06 single point, 4 runs (165 atoms): 809 to 3,202 s each on 16 vCPUs (AMD EPYC, Intel Xeon)."]}